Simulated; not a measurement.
{"formula": "K10SrSn12", "space_group": "I-43m", "property": "electric field gradients and quadrupole couplings", "method": {"name": "r²SCAN", "program": "dft", "known_error": "In our tests on 74 crystals, 83 quadrupole couplings of various elements lay typically 10% from the measured ones, and within 25% four times in five, though small ones can be far off."}, "notes": ["The gradients are for atoms at rest. Vzz is the tensor's principal value of largest size. A coupling is the size of eQVzz/h, for the isotope's tabulated quadrupole moment Q (Stone, IAEA, INDC(NDS)-0833, 2021). A site's number counts its element's sites in the structure's order.", "Spin–orbit coupling is left out, which can move the gradients at and beside Sn. In our tests it moved some heavy elements' by next to nothing, and Bi's in Bi₂Se₃ by over half.", "The remaining notes are on the crystal's structure and ground state.", "The gap in r²SCAN is typically 20 to 30% too narrow, by our tests."], "caution": "Some of these results are doubtful; see the notes after them.", "structure": {"cell": {"a": 12.103}, "sites": [["K", "8c", 0.201, 0.201, 0.201], ["K", "12d", 0.25, 0.5, 0], ["Sr", "2a", 0, 0, 0], ["Sn", "24g", 0.0857, 0.0857, 0.7374]], "relaxed_in": "r²SCAN", "starting_structure": "a guess, made by putting other elements into another crystal's structure, and relaxing or resizing it with learned potentials"}, "values": {"sites": {"K1": {"Vzz_1e21_V_per_m2": -1.17, "asymmetry": 0.0, "Vzz_axis": "along ⟨111⟩", "isotope": "39K", "quadrupole_coupling_size_MHz": 1.7, "highest_NQR_line_MHz": 0.852}, "K2": {"Vzz_1e21_V_per_m2": 0.42, "asymmetry": 0.0, "Vzz_axis": "along ⟨100⟩", "isotope": "39K", "quadrupole_coupling_size_MHz": 0.617, "highest_NQR_line_MHz": 0.309}, "Sr": {"Vzz_1e21_V_per_m2": 0.0}, "Sn": {"Vzz_1e21_V_per_m2": -9.54, "asymmetry": 0.9}}}, "ground_state": {"method": "r²SCAN", "program": "dft", "energy_above_hull_meV_per_atom": 0, "magnetic_order": "none"}, "notes_on_the_results": {"notes": ["Where the asymmetry is near 1, Vzz's sign and axis say little."]}, "run_times": {"this_property": ["r²SCAN single point with electric field gradients (23 atoms, 4×4×4 k-mesh): 41 s on 4 vCPUs (Intel Xeon)."]}}